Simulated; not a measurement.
{"formula": "Sr8Ca", "space_group": "I4/mmm", "property": "relaxed structure and formation energy", "method": {"name": "r²SCAN", "program": "dft", "known_error": "On alloys and other crystals with few anions or none in our tests, it missed measured formation enthalpies by 0.05 eV per atom and volumes by 1.5% on average. Its competing phases and elements may have used any of our builds. Put on one zero, their energies agreed within 0.13 meV per atom in nine of ten, but about one magnetic run in fifty ended in another state."}, "notes": ["A learned potential took the relaxation's first steps, and DFT finished it. No distortion of lower symmetry was looked for, except any that an order of spins or orbitals brings, so the crystal may be unstable against one.", "The hull is built from a list of measured and predicted phases of these elements, in the same method. Most of those were relaxed by a learned potential and then loosely by DFT, which in a few left the potential's cell as it was.", "The states at the Fermi level are averaged over about 0.1 eV.", "A label such as Sr1 counts that element's sites, in the structure's order.", "The formation energy is relative to fcc Sr (ferromagnetic in r²SCAN, unlike the real metal; the moments lower that metal by about 8 meV per Sr atom) and fcc Ca.", "Our list of phases has no other structure of this formula, so none was compared."], "caution": "Some of these results are doubtful; see the notes after them.", "structure": {"cell": {"a": 12.878, "c": 6.01}, "sites": [["Sr", "8h", 0.336, 0.336, 0], ["Sr", "8i", 0.3305, 0, 0], ["Ca", "2a", 0, 0, 0]], "relaxed_in": "r²SCAN", "before_relaxation": {"source": "a calculated one from the Alexandria database", "space_group": "I4/mmm", "cell": {"a": 12.676, "c": 5.959}, "sites": [["Sr", "8h", 0.336, 0.336, 0], ["Sr", "8i", 0.3307, 0, 0], ["Ca", "2a", 0, 0, 0]]}}, "values": {"formation_energy_eV_per_atom": 0.007, "energy_above_hull_meV_per_atom": 10, "cohesive_energy_eV_per_atom": 1.82, "band_gap_eV": 0.0, "states_at_fermi_level_per_eV_per_atom": 0.74, "unenhanced_sommerfeld_coefficient_mJ_per_K2_per_mol_of_atoms": 1.74, "density_g_per_cm3": 2.47, "volume_Å3_per_atom": 55.37, "magnetic_order": "ferromagnetic", "kind_of_order_is_decided_in_this_method": false, "net_moment_μB_per_formula_unit": 1.46, "dimensions_of_bonding": 3, "is_polar": false, "nearest_neighbours_Å": {"Sr–Sr": 4.22, "Sr–Ca": 4.24}, "neighbours": {"Sr1": "10 Sr at 4.22 to 4.34 Å and 2 Ca at 4.24 Å [cuboctahedron]", "Sr2": "11 Sr at 4.25 to 4.37 Å and 1 Ca at 4.26 Å [cuboctahedron]", "Ca": "12 Sr (8 at 4.24 and 4 at 4.26 Å) [cuboctahedron]"}, "lowest_mixture_of_other_formulas": [{"formula": "Sr", "share_of_atoms": 0.667}, {"formula": "Sr2Ca", "space_group": "P-3m1", "share_of_atoms": 0.333, "formation_energy_eV_per_atom": -0.01, "structure_is_from": "our own calculations"}], "energy_above_that_mixture_meV_per_atom": 10}, "notes_on_the_results": {"notes": ["The relaxed crystal is itself among the listed phases, one from Alexandria.", "The magnetic order is undecided, since a rougher run with opposed spins, which are slight within the atomic spheres, ended near or below parallel spins and wasn't followed up. DFT often gives a metal weak moments that the real one lacks, so this one's may not be real."]}, "run_times": {"relaxation_and_ground_state": ["The learned potential PET-MAD, first guess at the structure, which DFT may not use (9 atoms): 14 s on 4 vCPUs (AMD EPYC).", "r²SCAN single point, 6 runs (9 atoms): from 12 s (81 k-points, light settings) to 41 s (24 k-points, spin-polarised) on 4 vCPUs (AMD EPYC), summing to 2.9 min.", "r²SCAN single point, 5 runs (spin-polarised, light settings): from 18 s (18 atoms, 48 k-points) to 29 s (9 atoms, 81 k-points) on 16 vCPUs (AMD EPYC), summing to 1.8 min.", "r²SCAN relaxation, 4 runs (9 atoms, 4 steps): from 12 s (180 k-points) to 36 s (180 k-points, spin-polarised) on 16 vCPUs (AMD EPYC), summing to 87 s.", "r²SCAN single point with band energies (9 atoms, 180 k-points, bands at 67 k-points, spin-polarised): 40 s on 16 vCPUs (AMD EPYC).", "Together these used 75 vCPU-minutes."]}}